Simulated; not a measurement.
{"formula": "La2Zn3In5", "space_group": "Ibam", "property": "Bader charges", "method": {"name": "r²SCAN, with Bader's analysis of the density", "program": "our DFT code", "known_error": "In our tests on over 100 crystals, our DFT code's and VASP's mean charges of an element differed by 0.01 e in the median, and by about 0.3 e at most, in perchlorates, where our DFT code's match a calculation with all the electrons."}, "notes": ["Sites are numbered by element in the order of the structure's list, and are given only where an element's atoms differ by 0.05 e or more.", "A Bader charge is not an oxidation state: in a salt it's usually smaller, and in an alloy it also counts how the atoms share the space.", "Our own script averages the atoms' charges, and gives any maximum of the density on a bond between two like atoms of a non-metal or metalloid to those atoms.", "Electrons between the atoms, as in an electride, count as an atom's unless the density has a maximum there."], "structure": {"cell": {"a": 11.508, "b": 12.88, "c": 6.426}, "sites": [["La", "8j", 0.2497, 0.3727, 0], ["Zn", "4a", 0, 0, 0.25], ["Zn", "8j", 0.1364, 0.6241, 0], ["In", "4b", 0.5, 0, 0.25], ["In", "8g", 0, 0.254, 0.25], ["In", "8j", 0.1409, 0.1144, 0]], "relaxed_in": "r²SCAN", "starting_structure": "a calculated one from the Alexandria database"}, "values": {"mean_charges_e": {"La": 1.44, "Zn": -0.34, "In": -0.37}, "charges_of_unlike_sites_e": {"Zn1": -0.19, "Zn2": -0.42, "In1": -0.26, "In2": -0.29, "In3": -0.5}, "mean_basin_volumes_Å3": {"La": 25.5, "Zn": 19.5, "In": 25.7}}, "ground_state": {"method": "r²SCAN", "program": "our DFT code", "energy_above_hull_meV_per_atom": 27, "magnetic_order": "none"}, "run_times": {"this_property": ["Our DFT code, r²SCAN single point with Bader charges (20 atoms, 256 k-points): 47 s on 16 vCPUs (Intel Xeon)."]}}